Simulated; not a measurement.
{"step": "Cu(C2H5)* → Cu* + C2H5*", "face": "θ-CuAl₂(001)", "about": "Part of a network of reactions for the thermal atomic layer deposition of CuAl2 on itself. The slab was cut from the crystal at rev-vdW-DF2's lattice (a = 6.044, c = 4.870 Å), and is 7.1 Å thick, with its lowest 55% of atoms held and Al outermost. In rev-vdW-DF2 it had the lowest surface energy of 29 endings of 9 low-index faces that aren't polar, each in its smallest cell, at chemical potentials midway between those of the film's equilibria with its two neighbouring solids. In rev-vdW-DF2's tests of this slab with Cl, CO and an adatom, a finer k-mesh than the energies' moved an energy of adsorption by up to 0.07 eV (5.8%), a wider cell (where the site was the same) by 0.02 eV (1.8%), and more held layers by 0.10 eV (8.0%), where the percentages are of those energies' mean size. The film is taken to be this form of the crystal, though it may grow in another, or be amorphous.", "method": "Plane-wave PAW DFT in our DFT code. rev-vdW-DF2 made the structures and vibrations, from starts that learned potentials proposed, and r²SCAN+rVV10, optB88-vdW and RPBE are single points on those structures. optB88-vdW is close kin to rev-vdW-DF2, so their agreement shows little, and RPBE has no dispersion, so it binds large fragments too weakly. A star marks what is adsorbed. Each fragment is alone in its cell on a clean face, where a film that grows is crowded and rough. Energies are electronic, with no zero-point energy unless they say so. The slab is Al64Cu24, with its lowest 48 atoms held, in a cell of 1.46 nm² by 25 Å, with a dipole correction. Its k-mesh is 3×3 for structures and 3×3 for energies, which are extrapolated from a Gaussian smearing of 0.2 eV. Each energy had a search for lower electronic states. rev-vdW-DF2's also tested for a magnet, and the other methods have spin only where it found one. Wavenumbers are with the slab held still, so by the reduced mass the stretch of a bond to one of its atoms is too low, by up to about half where that atom is much the lighter. Reactants and products are each at their lowest found, and apart, from runs that aren't among those timed here. Atoms count as bonded within 1.22 times the sum of their covalent radii plus 0.1 Å, and hollows of different stacking aren't told apart.", "search": "The learned potential PET-MAD began 18 scans and 40 guesses with the bonds half made, and refined the lowest, which it also tried at 24 other places. Another learned potential climbed from 32 copies of the lowest tops. DFT tried 3 of the lowest paths, and a lower one may exist. Moves between sites and conformers are taken to be faster than the step. One calculator jumped between all these structures, which is the likely cause of any warning on its trajectory's energy.", "known_errors": ["Against 15 barriers of small molecules on Ru, Rh, Ir and NiAl, derived from measurements (three are those of functionals that match molecular beams, one of them RPBE), the mean absolute error was 0.41 eV (46% of the mean size) in rev-vdW-DF2, 0.50 (55%) in r²SCAN+rVV10, 0.35 (39%) in optB88-vdW and 0.16 (18%) in RPBE. On average rev-vdW-DF2 put the 7 from the gas 0.56 eV (77%) too low, the 5 splittings on the surface 0.29 eV (31%) too low and the 3 recombinations 0.28 eV (22%) too high. In rev-vdW-DF2, 29 differences between them of over 0.2 eV (0.87 on average) were 58% off, and 86% had the right sign. So rev-vdW-DF2 missed our pass mark (0.2 eV and 25%, with differences under 50% off and 85% right in sign). RPBE met it. Trends between faces are barely tested. No measured case had a halogen, a precursor or a large ligand, or was on Mo or a silicide.", "In all 26 whole reactions that were checked against tabulated enthalpies (of metal halides, carbonyls and RuO₄), all four methods put the way from the gaseous precursor to the film too far uphill, by a mean 1.6 to 1.9 eV a molecule (47% to 57% of the mean size). Their spread doesn't show this error, and how it's shared among the steps is unknown.", "A random 162 steps were searched again on PET-MAD alone, about three times as hard and from another seed. In rev-vdW-DF2 its top was over 0.1 eV lower (about 14% of a typical barrier) in 24, and that much higher in 11. Only 10 of the lower ones were converged saddles that lead to the products, and those were at most 0.5 eV lower.", "As a test of the program alone, VASP made r²SCAN+rVV10 single points on the same structures for 1099 steps of smaller fragments without spin. Its barriers differed from our DFT code's by a mean 0.004 eV (0.6% of their mean size), and by at most 0.03."], "outcome": "The top is a saddle that was converged on DFT's forces, with a negative curvature along its mode. DFT relaxations from its two sides gave the structures before and after it. Those could stop at 0.05 eV/Å, so either may be a shelf and no true minimum.", "top_above_the_reactants_eV": {"rev-vdW-DF2": 0.36, "r²SCAN+rVV10": 0.47, "optB88-vdW": 0.29, "RPBE": 0.42, "range": "0.18 eV, 47% of their mean size (0.18 eV without RPBE)"}, "reaction_energy_eV": {"rev-vdW-DF2": -0.15, "r²SCAN+rVV10": -0.23, "optB88-vdW": -0.23, "RPBE": -0.01, "range": "0.22 eV, 142% of their mean size (0.08 eV without RPBE)", "signs": "too near zero to tell"}, "rates": {"about": "By transition-state theory, at kT/h over the highest in free energy of the top and the two sides, with no tunnelling, diffusion or count of equivalent paths. Where two fragments meet, a constant is per site, and is to be multiplied by both coverages. The adsorbate's atoms vibrate harmonically on a rigid slab, with imaginary modes and those under 50 cm⁻¹ raised to that, which understates the entropy of what is loosely bound.", "°C": [200, 300, 400], "forward": {"rev-vdW-DF2_zero_point_change_to_the_top_eV": -0.01, "rev-vdW-DF2_prefactor_over_the_top_at_300_°C_per_s": "1.0e+12", "log10_rate_constant_per_s": {"rev-vdW-DF2": [8.2, 8.9, 9.3], "r²SCAN+rVV10": [7.1, 8.0, 8.6], "optB88-vdW": [9.0, 9.5, 9.9], "RPBE": [7.6, 8.4, 8.9], "range": [1.9, 1.5, 1.3], "range_without_RPBE": [1.9, 1.5, 1.3]}}, "backward": {"rev-vdW-DF2_zero_point_change_to_the_top_eV": -0.01, "rev-vdW-DF2_prefactor_over_the_top_at_300_°C_per_s": "3.3e+12", "log10_rate_constant_per_s": {"rev-vdW-DF2": [7.2, 8.1, 8.8], "r²SCAN+rVV10": [5.2, 6.5, 7.4], "optB88-vdW": [7.1, 8.1, 8.8], "RPBE": [8.0, 8.8, 9.3], "range": [2.8, 2.3, 1.9], "range_without_RPBE": [2.0, 1.6, 1.4]}}}, "in_rev-vdW-DF2": {"apart": {"Cu(C2H5)*": "Cu to 4 Al and 1 Cu", "Cu*": "Cu to 4 Al and 2 Cu", "C2H5*": "C to 1 Al"}, "along_the_path": {"before": {"eV_against_the_top_on_the_structures_mesh": -0.34, "parting_Cu1–C2_Å": 2.24, "bonded": "Cu to 4 Al and 1 Cu; C to 1 Al"}, "top": {"eV_against_the_top_on_the_structures_mesh": 0.0, "parting_Cu1–C2_Å": 3.49, "bonded": "Cu to 2 Al and 1 Cu; C to 1 Al"}, "after": {"eV_against_the_top_on_the_structures_mesh": -0.5, "parting_Cu1–C2_Å": 5.0, "bonded": "Cu to 4 Al and 2 Cu; C to 1 Al"}}, "at_the_top": {"bonds_to_the_slab_Å": {"Cu1–Al(s)": [2.35, 2.36], "Cu1–Cu(s)": [2.43], "C2–Al(s)": [2.02]}, "own_bonds_Å": {"C2–H3": 1.1, "C2–H4": 1.11, "C2–C5": 1.53, "C5–H6": 1.1, "C5–H7": 1.1, "C5–H8": 1.1}, "bader_charge_e": -1.47, "bader_charges_e": {"Cu1": -0.75, "C2": -0.63, "H3": -0.02, "H4": -0.02, "C5": 0.03, "H6": -0.04, "H7": -0.01, "H8": -0.03}, "work_function_eV": {"clean": 4.06, "with_it": 4.15}, "d_band_centre_of_the_bonded_atoms_when_clean_eV": -3.8, "largest_move_of_a_slab_atom_Å": 0.6, "wavenumbers_cm-1": "30i 13i 67 104 144 167 207 224 430 585 884 914 977 1133 1206 1347 1386 1428 1441 2893 2897 2940 2958 2964", "structure_Å": "Cu1 0.00 0.00 1.23; C2 -2.33 -2.26 2.51; H3 -2.96 -1.39 2.77; H4 -1.34 -2.08 2.99; C5 -2.95 -3.55 3.07; H6 -2.33 -4.43 2.83; H7 -3.05 -3.52 4.17; H8 -3.95 -3.72 2.65; Cu(s) -0.91 -0.47 -0.98; Al(s) -0.04 2.05 0.06; Al(s) 1.07 -1.83 0.22; Al(s) -1.97 -2.31 0.53"}}, "doubts": ["Some of these results are doubtful; see the notes after them."], "notes_on_the_results": {"doubts": ["Cu* moves distant atoms of the slab by up to 0.63 Å, so its energy may include a change of the face itself."]}, "run_times": ["a search for a fragment's poses with the learned potential PET-MAD (96 atoms): 891 s on 16 vCPUs (AMD EPYC).", "a search for a step's saddles with the learned potential PET-MAD (96 atoms): 2,087 s on 16 vCPUs (AMD EPYC).", "rev-vdW-DF2 search for a saddle and its ends in our DFT code, with the learned potential PET-MAD choosing the steps, 2 runs (96 atoms): 1,535 to 1,900 s each on 16 vCPUs (AMD EPYC, Intel Xeon).", "rev-vdW-DF2 relaxation of a slab in our DFT code (88 atoms): 45 s on 16 vCPUs (AMD EPYC).", "rev-vdW-DF2 single point on a slab in our DFT code, with a search for lower electronic states, 3 runs (88 to 96 atoms): 29 to 423 s each on 16 vCPUs (AMD EPYC).", "r²SCAN+rVV10 single point on a slab in our DFT code, with a search for lower electronic states, 2 runs (88 to 96 atoms): 112 to 166 s each on 16 vCPUs (AMD EPYC).", "optB88-vdW single point on a slab in our DFT code, with a search for lower electronic states, 2 runs (88 to 96 atoms): 32 to 58 s each on 16 vCPUs (AMD EPYC).", "RPBE single point on a slab in our DFT code, with a search for lower electronic states, 2 runs (88 to 96 atoms): 34 to 69 s each on 16 vCPUs (AMD EPYC).", "searches for saddles and their ends with a learned potential, and not DFT (96 atoms): 35 s on one shared H100.", "rev-vdW-DF2 force constants of an adsorbate by finite differences in our DFT code, 2 runs (96 atoms): 639 to 969 s each on 16 vCPUs (AMD EPYC)."]}